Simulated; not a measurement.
{"formula": "MnGeP2", "space_group": "I-42d", "property": "cell", "units": {"volume": "Å³ per atom", "a": "Å", "c": "Å"}, "notes": ["A calculated cell leaves out zero-point and thermal expansion, unless its method names them.", "The starting structure is a calculated one from the Alexandria database, with 8 atoms in the primitive cell.", "The ground states with a U are in PBE+U (U = 3.9 eV on Mn).", "Each ground state has the lowest of a few collinear magnetic orders, which needn't be the real crystal's.", "A method without structure_from relaxed the crystal itself. Its time sums all of its runs on this crystal, with any search of magnetic orders. A method with structure_from starts from that ground state, whose runs its time leaves out, and so does one with relaxed_again_from, which then relaxes the crystal by its own method. Runs on elements and free atoms, which many crystals share, are mostly left out too. Machines differ, so like runs' times can differ severalfold. K-points are counted before symmetry."], "caution": "Some of these results are doubtful; see the notes after them.", "calculated": {"the local density approximation": [{"method": "LDA", "program": "our DFT code", "values": {"volume": 17.45, "a": 5.227, "c": 10.215}, "magnetic_order": "none", "vCPU_hours": 0.83, "longest_run": "Our DFT code, LDA relaxation (8 atoms, 245 k-points, spin-polarised, 9 steps): 39 s on 4 vCPUs (Intel Xeon)"}], "GGAs": [{"method": "AM05", "program": "VASP 6.6.1", "values": {"volume": 19.34, "a": 5.458, "c": 10.387}, "magnetic_order": "antiferromagnetic"}, {"method": "BLYP", "program": "our DFT code", "values": {"volume": 21.57, "a": 5.635, "c": 10.869}, "magnetic_order": "antiferromagnetic", "vCPU_hours": 0.42, "longest_run": "Our DFT code, BLYP single point with band energies (8 atoms, 245 k-points, bands at 128 k-points, spin-polarised): 25 s on 16 vCPUs (AMD EPYC)"}, {"method": "PBE", "program": "VASP 6.6.1", "values": {"volume": 20.35, "a": 5.547, "c": 10.581}, "magnetic_order": "antiferromagnetic"}, {"method": "PBE", "program": "our DFT code", "values": {"volume": 20.33, "a": 5.543, "c": 10.584}, "magnetic_order": "antiferromagnetic", "vCPU_hours": 0.68, "longest_run": "Our DFT code, PBE relaxation (8 atoms, 245 k-points, spin-polarised, 8 steps): 28 s on 4 vCPUs (Intel Xeon)"}, {"method": "PBEsol", "program": "our DFT code", "values": {"volume": 19.27, "a": 5.454, "c": 10.367}, "magnetic_order": "antiferromagnetic", "vCPU_hours": 0.78, "longest_run": "Our DFT code, PBEsol single point (8 atoms, 600 k-points, spin-polarised): 24 s on 4 vCPUs (AMD EPYC)"}, {"method": "PBEsol", "program": "VASP 6.6.1", "values": {"volume": 19.29, "a": 5.454, "c": 10.374}, "magnetic_order": "antiferromagnetic"}, {"method": "revPBE", "program": "our DFT code", "values": {"volume": 20.92, "a": 5.597, "c": 10.687}, "magnetic_order": "antiferromagnetic", "vCPU_hours": 0.56, "longest_run": "Our DFT code, revPBE single point (16 atoms, 128 k-points, spin-polarised, light settings): 30 s on 16 vCPUs (Intel Xeon)"}, {"method": "RPBE", "program": "our DFT code", "values": {"volume": 21.14, "a": 5.616, "c": 10.723}, "magnetic_order": "antiferromagnetic", "vCPU_hours": 0.58, "longest_run": "Our DFT code, RPBE relaxation (16 atoms, 128 k-points, spin-polarised, 6 steps): 42 s on 16 vCPUs (AMD EPYC)"}], "GGAs with dispersion forces": [{"method": "BEEF-vdW", "program": "VASP 6.6.1", "values": {"volume": 20.97, "a": 5.605, "c": 10.681}, "magnetic_order": "antiferromagnetic"}, {"method": "optB86b-vdW", "program": "VASP 6.6.1", "values": {"volume": 19.96, "a": 5.515, "c": 10.498}, "magnetic_order": "antiferromagnetic"}, {"method": "optB88-vdW", "program": "VASP 6.6.1", "values": {"volume": 20.34, "a": 5.544, "c": 10.591}, "magnetic_order": "antiferromagnetic"}, {"method": "PBE+D3", "program": "our DFT code", "caution": "Some of these results are doubtful; see the notes after them.", "values": {"volume": 19.37, "a": 5.467, "c": 10.371}, "magnetic_order": "antiferromagnetic", "vCPU_hours": 0.78, "longest_run": "Our DFT code, PBE+D3 relaxation (8 atoms, 245 k-points, spin-polarised, 7 steps): 24 s on 4 vCPUs (Intel Xeon)"}, {"method": "rev-vdW-DF2", "program": "VASP 6.6.1", "values": {"volume": 19.98, "a": 5.515, "c": 10.512}, "magnetic_order": "antiferromagnetic"}, {"method": "revPBE+D3", "program": "our DFT code", "caution": "Some of these results are doubtful; see the notes after them.", "values": {"volume": 19.0, "a": 5.445, "c": 10.257}, "magnetic_order": "antiferromagnetic", "vCPU_hours": 0.97, "longest_run": "Our DFT code, revPBE+D3 single point (16 atoms, 128 k-points, spin-polarised, light settings): 30 s on 16 vCPUs (Intel Xeon)"}, {"method": "rVV10", "program": "VASP 6.6.1", "values": {"volume": 20.58, "a": 5.558, "c": 10.659}, "magnetic_order": "antiferromagnetic"}, {"method": "vdW-DF-cx", "program": "VASP 6.6.1", "values": {"volume": 19.66, "a": 5.49, "c": 10.436}, "magnetic_order": "antiferromagnetic"}, {"method": "vdW-DF2", "program": "VASP 6.6.1", "values": {"volume": 22.08, "a": 5.672, "c": 10.982}, "magnetic_order": "antiferromagnetic"}, {"method": "vdW-DF3-opt2", "program": "VASP 6.6.1", "values": {"volume": 19.84, "a": 5.502, "c": 10.485}, "magnetic_order": "antiferromagnetic"}], "meta-GGAs": [{"method": "LAK", "program": "VASP 6.6.1", "values": {"volume": 21.66, "a": 5.664, "c": 10.801}, "magnetic_order": "antiferromagnetic"}, {"method": "MS2", "program": "VASP 6.6.1", "values": {"volume": 20.31, "a": 5.554, "c": 10.531}, "magnetic_order": "antiferromagnetic"}, {"method": "OFR2", "program": "VASP 6.6.1", "values": {"volume": 19.91, "a": 5.506, "c": 10.51}, "magnetic_order": "antiferromagnetic"}, {"method": "revTPSS", "program": "VASP 6.6.1", "values": {"volume": 20.09, "a": 5.543, "c": 10.464}, "magnetic_order": "antiferromagnetic"}, {"method": "r²SCAN", "program": "our DFT code", "values": {"volume": 20.58, "a": 5.578, "c": 10.585}, "magnetic_order": "antiferromagnetic", "vCPU_hours": 0.49, "longest_run": "Our DFT code, r²SCAN single point (16 atoms, 128 k-points, spin-polarised, light settings): 25 s on 16 vCPUs (Intel Xeon)"}, {"method": "r²SCAN", "program": "VASP 6.6.1", "values": {"volume": 20.62, "a": 5.579, "c": 10.599}, "magnetic_order": "antiferromagnetic"}, {"method": "r²SCAN", "program": "ABINIT 10.8.3", "values": {"volume": 20.64, "a": 5.582, "c": 10.603}, "magnetic_order": "antiferromagnetic"}, {"method": "r²SCAN+D3", "program": "our DFT code", "caution": "Some of these results are doubtful; see the notes after them.", "values": {"volume": 20.21, "a": 5.547, "c": 10.511}, "magnetic_order": "antiferromagnetic", "vCPU_hours": 0.7, "longest_run": "Our DFT code, r²SCAN+D3 single point (8 atoms, 600 k-points, spin-polarised): 38 s on 4 vCPUs (Intel Xeon)"}, {"method": "r²SCAN+D4", "program": "our DFT code", "values": {"volume": 20.32, "a": 5.556, "c": 10.532}, "magnetic_order": "antiferromagnetic", "vCPU_hours": 0.72, "longest_run": "Our DFT code, r²SCAN+D4 single point (8 atoms, 600 k-points, spin-polarised): 39 s on 4 vCPUs (Intel Xeon)"}, {"method": "r²SCAN+rVV10", "program": "our DFT code", "values": {"volume": 20.36, "a": 5.56, "c": 10.536}, "magnetic_order": "antiferromagnetic", "vCPU_hours": 0.74, "longest_run": "Our DFT code, r²SCAN+rVV10 single point (16 atoms, 128 k-points, spin-polarised, light settings): 35 s on 16 vCPUs (AMD EPYC)"}, {"method": "SCAN", "program": "VASP 6.6.1", "values": {"volume": 20.43, "a": 5.551, "c": 10.608}, "magnetic_order": "antiferromagnetic"}], "functionals with a Hubbard U": [{"method": "PBE+U", "program": "our DFT code", "values": {"volume": 21.95, "a": 5.713, "c": 10.76}, "magnetic_order": "antiferromagnetic", "vCPU_hours": 0.32, "longest_run": "Our DFT code, PBE+U relaxation (8 atoms, 245 k-points, spin-polarised, 6 steps): 22 s on 4 vCPUs (AMD EPYC)"}], "hybrid functionals": [{"method": "B3LYP", "program": "our DFT code", "values": {"volume": 21.88, "a": 5.688, "c": 10.821}, "magnetic_order": "antiferromagnetic", "vCPU_hours": 2.3, "longest_run": "Our DFT code, B3LYP single point (8 atoms, 32 k-points, spin-polarised): 1.9 min on 16 vCPUs (AMD EPYC)"}, {"method": "HSE06", "program": "our DFT code", "values": {"volume": 21.13, "a": 5.646, "c": 10.606}, "magnetic_order": "antiferromagnetic", "vCPU_hours": 2.6, "longest_run": "Our DFT code, HSE06 single point with band energies (8 atoms, 75 k-points, bands at 5 k-points, spin-polarised): 1.9 min on 16 vCPUs (Intel Xeon)"}, {"method": "HSE06+D3", "program": "our DFT code", "caution": "Some of these results are doubtful; see the notes after them.", "values": {"volume": 20.24, "a": 5.57, "c": 10.436}, "magnetic_order": "antiferromagnetic", "vCPU_hours": 2.4, "longest_run": "Our DFT code, HSE06 single point with band energies (8 atoms, 75 k-points, bands at 4 k-points, spin-polarised): 93 s on 16 vCPUs (Intel Xeon)"}, {"method": "HSEsol", "program": "our DFT code", "values": {"volume": 20.56, "a": 5.591, "c": 10.521}, "magnetic_order": "antiferromagnetic", "vCPU_hours": 4.3, "longest_run": "Our DFT code, HSEsol relaxation (8 atoms, 32 k-points, spin-polarised, 4 steps): 4.5 min on 16 vCPUs (Intel Xeon)"}, {"method": "PBE0", "program": "our DFT code", "values": {"volume": 21.09, "a": 5.642, "c": 10.601}, "magnetic_order": "antiferromagnetic", "vCPU_hours": 2.2, "longest_run": "Our DFT code, PBE0 relaxation (8 atoms, 32 k-points, spin-polarised, 5 steps): 81 s on 16 vCPUs (Intel Xeon)"}, {"method": "r²SCAN0", "program": "our DFT code", "values": {"volume": 21.08, "a": 5.649, "c": 10.569}, "magnetic_order": "antiferromagnetic", "vCPU_hours": 3.3, "longest_run": "Our DFT code, r²SCAN0 relaxation (8 atoms, 32 k-points, spin-polarised, 5 steps): 2.2 min on 16 vCPUs (AMD EPYC)"}, {"method": "r²SCANh", "program": "our DFT code", "values": {"volume": 20.85, "a": 5.613, "c": 10.589}, "magnetic_order": "antiferromagnetic", "vCPU_hours": 1.9, "longest_run": "Our DFT code, r²SCANh single point (8 atoms, 32 k-points, spin-polarised): 65 s on 16 vCPUs (Intel Xeon)"}]}, "without_a_value": [{"methods": ["r²SCAN-L in VASP"], "why": "Our set-up doesn't run it."}], "notes_on_the_results": {"notes_on_several_methods": [{"methods": ["PBE+D3", "revPBE+D3", "r²SCAN+D3", "HSE06+D3"], "note": "D3's coefficients change steeply with this crystal's size, which may have given it a false cell, energy, modulus or magnetic order."}]}}